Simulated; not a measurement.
{"step": "Ta(NH2)F2* → Ta(NH)F2* + H*", "face": "ε-TaN(10-11)", "about": "Part of a network of reactions for the thermal atomic layer deposition of TaN on itself. The slab was cut from the crystal at rev-vdW-DF2's lattice (a = 5.210, c = 2.913 Å), and is 9.2 Å thick, with its lowest 58% of atoms held and N outermost. In rev-vdW-DF2 it had the lowest surface energy of 12 endings with the film's own formula, of 4 low-index faces that aren't polar, each in its smallest cell. In rev-vdW-DF2's tests of this slab with Cl, CO and an adatom, a finer k-mesh than the energies' moved an energy of adsorption by up to 0.02 eV (0.7%), a wider cell (where the site was the same) by 0.006 eV (0.3%), and more held layers by 0.03 eV (1.1%), where the percentages are of those energies' mean size. Vibrations are taken on a rigid slab, so by the reduced mass the stretch of a bond to one of its N, other than H's, can be a quarter or more too low. The film is taken to be this form of the crystal, though it may grow in another, or be amorphous.", "method": "Plane-wave PAW DFT in our DFT code. rev-vdW-DF2 made the structures and vibrations, from starts that learned potentials proposed, and r²SCAN+rVV10, optB88-vdW and RPBE are single points on those structures. optB88-vdW is close kin to rev-vdW-DF2, so their agreement shows little, and RPBE has no dispersion, so it binds large fragments too weakly. A star marks what is adsorbed. Each fragment is alone in its cell on a clean face, where a film that grows is crowded and rough. Energies are electronic, with no zero-point energy unless they say so. The slab is Ta48N48, with its lowest 56 atoms held, in a cell of 1.12 nm² by 25 Å, with a dipole correction. Its k-mesh is 2×2 shifted for structures and 3×3 shifted for energies, which are extrapolated from a Gaussian smearing of 0.2 eV. Each energy had a search for lower electronic states. rev-vdW-DF2's also tested for a magnet, and the other methods have spin only where it found one. Wavenumbers are with the slab held still, so by the reduced mass the stretch of a bond to one of its atoms is too low, by up to about half where that atom is much the lighter. Reactants and products are each at their lowest found, and apart, from runs that aren't among those timed here. Atoms count as bonded within 1.22 times the sum of their covalent radii plus 0.1 Å, and hollows of different stacking aren't told apart.", "search": "The learned potential PET-MAD began 18 scans and 40 guesses with the bonds half made, and refined the lowest, which it also tried at 24 other places. Another learned potential climbed from 32 copies of the lowest tops. DFT tried 3 of the lowest paths, and a lower one may exist. Moves between sites and conformers are taken to be faster than the step. One calculator jumped between all these structures, which is the likely cause of any warning on its trajectory's energy.", "known_errors": ["Against 15 barriers of small molecules on Ru, Rh, Ir and NiAl, derived from measurements (three are those of functionals that match molecular beams, one of them RPBE), the mean absolute error was 0.41 eV (46% of the mean size) in rev-vdW-DF2, 0.50 (55%) in r²SCAN+rVV10, 0.35 (39%) in optB88-vdW and 0.16 (18%) in RPBE. On average rev-vdW-DF2 put the 7 from the gas 0.56 eV (77%) too low, the 5 splittings on the surface 0.29 eV (31%) too low and the 3 recombinations 0.28 eV (22%) too high. In rev-vdW-DF2, 29 differences between them of over 0.2 eV (0.87 on average) were 58% off, and 86% had the right sign. So rev-vdW-DF2 missed our pass mark (0.2 eV and 25%, with differences under 50% off and 85% right in sign). RPBE met it. Trends between faces are barely tested. No measured case had a halogen, a precursor or a large ligand, or was on Mo or a silicide.", "In all 26 whole reactions that were checked against tabulated enthalpies (of metal halides, carbonyls and RuO₄), all four methods put the way from the gaseous precursor to the film too far uphill, by a mean 1.6 to 1.9 eV a molecule (47% to 57% of the mean size). Their spread doesn't show this error, and how it's shared among the steps is unknown.", "A random 162 steps were searched again on PET-MAD alone, about three times as hard and from another seed. In rev-vdW-DF2 its top was over 0.1 eV lower (about 14% of a typical barrier) in 24, and that much higher in 11. Only 10 of the lower ones were converged saddles that lead to the products, and those were at most 0.5 eV lower.", "As a test of the program alone, VASP made r²SCAN+rVV10 single points on the same structures for 1099 steps of smaller fragments without spin. Its barriers differed from our DFT code's by a mean 0.004 eV (0.6% of their mean size), and by at most 0.03."], "outcome": "The top is a saddle that was converged on DFT's forces, with a negative curvature along its mode. DFT relaxations from its two sides gave the structures before and after it. Those could stop at 0.05 eV/Å, so either may be a shelf and no true minimum.", "top_above_the_reactants_eV": {"rev-vdW-DF2": 1.05, "r²SCAN+rVV10": 1.18, "optB88-vdW": 1.14, "RPBE": 1.22, "range": "0.17 eV, 15% of their mean size (0.13 eV without RPBE)"}, "reaction_energy_eV": {"rev-vdW-DF2": -1.07, "r²SCAN+rVV10": -1.08, "optB88-vdW": -1.13, "RPBE": -1.0, "range": "0.13 eV, 12% of their mean size (0.06 eV without RPBE)", "signs": "agree"}, "rates": {"about": "By transition-state theory, at kT/h over the highest in free energy of the top and the two sides, with no tunnelling, diffusion or count of equivalent paths. Where two fragments meet, a constant is per site, and is to be multiplied by both coverages. The adsorbate's atoms vibrate harmonically on a rigid slab, with imaginary modes and those under 50 cm⁻¹ raised to that, which understates the entropy of what is loosely bound.", "°C": [200, 300, 400], "forward": {"rev-vdW-DF2_zero_point_change_to_the_top_eV": -0.17, "rev-vdW-DF2_prefactor_over_the_top_at_300_°C_per_s": "5.3e+12", "log10_rate_constant_per_s": {"rev-vdW-DF2": [3.2, 4.9, 6.1], "r²SCAN+rVV10": [1.9, 3.8, 5.2], "optB88-vdW": [2.4, 4.2, 5.5], "RPBE": [1.4, 3.4, 4.8], "range": [1.8, 1.5, 1.3], "range_without_RPBE": [1.3, 1.1, 0.9]}}, "backward": {"rev-vdW-DF2_zero_point_change_to_the_top_eV": -0.03, "rev-vdW-DF2_prefactor_over_the_top_at_300_°C_per_s": "7.5e+12", "log10_rate_constant_per_s": {"rev-vdW-DF2": [-9.4, -5.5, -2.8], "r²SCAN+rVV10": [-11.0, -6.8, -3.8], "optB88-vdW": [-11.0, -6.8, -3.8], "RPBE": [-10.6, -6.4, -3.5], "range": [1.6, 1.3, 1.0], "range_without_RPBE": [1.6, 1.3, 1.0]}}}, "in_rev-vdW-DF2": {"apart": {"Ta(NH2)F2*": "Ta to 2 N and 4 Ta; F to 1 Ta; N to 1 Ta", "Ta(NH)F2*": "Ta to 1 N and 4 Ta; F to 1 Ta; N to 2 Ta", "H*": "H to 2 Ta"}, "along_the_path": {"before": {"eV_against_the_top_on_the_structures_mesh": -0.67, "parting_N4–H5_Å": 1.03, "bonded": "Ta to 2 N and 4 Ta; F to 1 Ta; N to 2 Ta"}, "top": {"eV_against_the_top_on_the_structures_mesh": 0.0, "parting_N4–H5_Å": 1.36, "bonded": "Ta to 2 N and 4 Ta; F to 1 Ta; N to 2 Ta; H to 1 N and 1 Ta"}, "after": {"eV_against_the_top_on_the_structures_mesh": -1.14, "parting_N4–H5_Å": 3.04, "bonded": "Ta to 2 N and 4 Ta; F to 1 Ta; N to 2 Ta; H to 1 N"}}, "at_the_top": {"bonds_to_the_slab_Å": {"Ta1–N(s)": [1.98, 2.15], "Ta1–Ta(s)": [2.83, 3.04, 3.14, 3.53], "F2–Ta(s)": [2.13], "N4–Ta(s)": [2.3, 2.3], "H5–N(s)": [1.34], "H5–Ta(s)": [2.08]}, "own_bonds_Å": {"Ta1–F2": 2.07, "Ta1–F3": 1.91, "Ta1–N4": 2.19, "N4–H6": 1.03}, "bader_charge_e": 0.06, "bader_charges_e": {"Ta1": 2.12, "F2": -0.73, "F3": -0.67, "N4": -1.43, "H5": 0.42, "H6": 0.36}, "work_function_eV": {"clean": 4.28, "with_it": 4.52}, "d_band_centre_of_the_bonded_atoms_when_clean_eV": 0.92, "largest_move_of_a_slab_atom_Å": 0.18, "wavenumbers_cm-1": "1521i 69 104 125 155 163 183 325 338 433 441 503 612 691 892 1190 1411 3285", "structure_Å": "Ta1 0.00 0.00 1.10; F2 1.97 0.49 1.54; F3 -0.29 -0.37 2.94; N4 -1.69 1.35 0.75; H5 -1.24 2.64 0.78; H6 -2.37 1.07 1.46; Ta(s) -1.56 0.22 -1.25; Ta(s) 0.48 2.86 -0.93; Ta(s) 0.46 -2.42 -0.85; N(s) 0.50 0.83 -0.83; Ta(s) 2.61 0.17 -0.47; N(s) -1.08 -1.39 0.18; Ta(s) -2.82 2.88 -0.55; N(s) -1.03 3.76 0.07"}}, "run_times": ["a search for a fragment's poses with the learned potential PET-MAD (102 atoms): 488 s on 16 vCPUs (AMD EPYC).", "a search for a step's saddles with the learned potential PET-MAD (102 atoms): 674 s on 16 vCPUs (AMD EPYC).", "rev-vdW-DF2 search for a saddle and its ends in our DFT code, with the learned potential PET-MAD choosing the steps (102 atoms): 1,112 s on 16 vCPUs (AMD EPYC).", "rev-vdW-DF2 relaxation of a slab in our DFT code (96 atoms): 72 s on 16 vCPUs (AMD EPYC).", "rev-vdW-DF2 single point on a slab in our DFT code, with a search for lower electronic states, 3 runs (96 to 102 atoms): 51 to 1,356 s each on 16 vCPUs (AMD EPYC, Intel Xeon).", "r²SCAN+rVV10 single point on a slab in our DFT code, with a search for lower electronic states, 2 runs (96 to 102 atoms): 514 to 761 s each on 16 vCPUs (Intel Xeon).", "optB88-vdW single point on a slab in our DFT code, with a search for lower electronic states, 2 runs (96 to 102 atoms): 78 to 123 s each on 16 vCPUs (AMD EPYC).", "RPBE single point on a slab in our DFT code, with a search for lower electronic states, 2 runs (96 to 102 atoms): 78 to 153 s each on 16 vCPUs (AMD EPYC, Intel Xeon).", "searches for saddles and their ends with a learned potential, and not DFT (102 atoms): 15 s on one shared H100.", "rev-vdW-DF2 force constants of an adsorbate by finite differences in our DFT code (102 atoms): 780 s on 16 vCPUs (AMD EPYC)."]}